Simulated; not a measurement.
{"formula": "TiBe12", "space_group": "I4/mmm", "property": "phonon spectrum", "method": {"name": "harmonic phonons by finite displacements in r²SCAN", "program": "The DFT code for the forces and phonopy 4.13 for the interpolation, with our own scripts for the force constants and sums", "known_error": "In our tests on crystals that r²SCAN makes metals without moments, the entropy at 298 K was typically 2% from the measured one and at worst 13% too low (13 crystals), the highest optical frequency at Γ, without any longitudinal shift, typically 4% and at worst 14% (14), and the zone's boundary wasn't tested."}, "notes": ["The force constants are from frozen waves at 8 distinct wavevectors, on a superlattice that is at least 14 Å across.", "The electrons are smeared by 0.15 eV, which weakens any anomaly that comes from the Fermi surface.", "The sums over the modes are given whether or not the crystal survives to each temperature, and leave out anharmonicity, thermal expansion and the electrons' part.", "The k-points can move a metal's low modes far: in our tests a denser mesh raised one by half in one metal, and made a large imaginary one real in another.", "An instability that the Fermi surface causes between the calculated wavevectors could be missed, as could a weak one to a uniform strain.", "The Debye temperature is that of a Debye spectrum with the same mean frequency, and can lie far from the usual one, which rests on the sound waves.", "The dispersion's lines are in the reciprocal axes of the conventional cell, and run from Γ up to the wave that doubles the primitive cell. A point with * is interpolated, which is least sure for the lowest branches, and can make a real mode imaginary.", "Wavevectors q are in the reciprocal axes of the conventional cell. After ≡ comes the shortest equivalent one."], "values": {"has_imaginary_modes": false, "highest_frequency_cm-1": 872, "optical_frequencies_at_gamma_cm-1": [302, 322, 330, 330, 344, 344, 355, 398, 435, 435, 448, 467, 467, 488, 494, 508, 508, 509, 509, 521, 544, 545, 545, 583, 589, 596, 600, 600, 602, 648, 666, 710, 716, 716, 860, 860], "frequencies_at_zone_boundary_cm-1": {"q = (1/2, 1/2, 0)": [183, 233, 244, 273, 282, 285, 307, 358, 374, 375, 376, 385, 431, 440, 443, 445, 464, 478, 498, 505, 505, 505, 515, 545, 551, 564, 584, 616, 620, 625, 625, 654, 666, 668, 691, 696, 712, 842, 848], "q = (1/2, 0, 1/2)": [195, 244, 255, 296, 307, 316, 370, 375, 385, 392, 412, 418, 418, 432, 449, 450, 460, 467, 475, 487, 505, 536, 538, 539, 562, 564, 575, 581, 583, 595, 601, 633, 639, 660, 692, 694, 742, 759, 783], "q = (0, 0, 1) ≡ (1, 0, 0)": [239, 239, 242, 242, 257, 272, 285, 304, 389, 391, 421, 421, 441, 441, 450, 456, 456, 469, 469, 526, 527, 530, 530, 546, 554, 566, 579, 579, 587, 603, 605, 626, 626, 682, 682, 686, 733, 792, 872]}, "dispersion_cm-1": {"(ζ, 0, 0)": {"ζ = 0": [0, 0, 0, 302, 322, 330, 330, 344, 344, 355, 398, 435, 435, 448, 467, 467, 488, 494, 508, 508, 509, 509, 521, 544, 545, 545, 583, 589, 596, 601, 601, 602, 648, 666, 710, 716, 716, 860, 860], "ζ = 1/2*": [156, 162, 236, 278, 280, 301, 310, 321, 360, 384, 386, 429, 437, 439, 441, 455, 469, 486, 491, 492, 508, 515, 518, 548, 551, 566, 576, 587, 608, 613, 617, 639, 646, 680, 688, 690, 720, 830, 862], "ζ = 1": [239, 239, 242, 242, 257, 272, 285, 304, 389, 391, 421, 421, 441, 441, 450, 456, 456, 469, 469, 526, 527, 530, 530, 546, 554, 566, 579, 579, 587, 603, 605, 626, 626, 682, 682, 686, 733, 792, 872]}, "(ζ, ζ, 0)": {"ζ = 0": [0, 0, 0, 302, 322, 330, 330, 344, 344, 355, 398, 435, 435, 448, 467, 467, 488, 494, 508, 508, 509, 509, 521, 544, 545, 545, 583, 589, 596, 601, 601, 602, 648, 666, 710, 716, 716, 860, 860], "ζ = 1/4*": [120, 141, 172, 285, 310, 312, 315, 322, 351, 364, 419, 421, 440, 445, 454, 454, 471, 486, 496, 507, 509, 512, 517, 523, 535, 582, 584, 584, 607, 611, 620, 633, 653, 670, 698, 704, 715, 851, 855], "ζ = 1/2": [183, 233, 244, 273, 282, 285, 307, 358, 374, 375, 376, 385, 431, 440, 443, 445, 464, 478, 498, 505, 505, 505, 515, 545, 551, 564, 584, 616, 620, 625, 625, 654, 666, 668, 691, 696, 712, 842, 848]}, "(0, 0, ζ)": {"ζ = 0": [0, 0, 0, 302, 322, 330, 330, 344, 344, 355, 398, 435, 435, 448, 467, 467, 488, 494, 508, 508, 509, 509, 521, 544, 545, 545, 583, 589, 596, 601, 601, 602, 648, 666, 710, 716, 716, 860, 860], "ζ = 1/2*": [205, 249, 249, 275, 321, 321, 379, 380, 380, 382, 405, 417, 418, 418, 423, 463, 463, 471, 471, 506, 513, 547, 550, 556, 556, 559, 567, 567, 586, 586, 609, 645, 667, 667, 685, 708, 748, 748, 776], "ζ = 1": [239, 239, 242, 242, 257, 272, 285, 304, 389, 391, 421, 421, 441, 441, 450, 456, 456, 469, 469, 526, 527, 530, 530, 546, 554, 566, 579, 579, 587, 603, 605, 626, 626, 682, 682, 686, 733, 792, 872]}}, "density_of_states": {"bin_width_cm-1": 50, "percent_of_modes": [0, 0, 0, 2, 5, 5, 7, 8, 11, 13, 11, 12, 9, 8, 4, 2, 2, 1]}, "mean_frequency_cm-1": 497, "mean_frequency_by_element_cm-1": {"Ti": 260, "Be": 517}, "debye_temperature_of_the_mean_frequency_K": 953, "widest_gap_cm-1": 0, "zero_point_energy_meV_per_atom": 92.4, "vibrational_free_energy_meV_per_atom": {"50 K": 92, "100 K": 92, "200 K": 90, "298 K": 82, "600 K": 28, "1000 K": -95}, "vibrational_entropy_J_per_K_mol_atoms": {"50 K": 0.1, "100 K": 0.8, "200 K": 4.8, "298 K": 10.0, "600 K": 23.5, "1000 K": 35.3}, "isochoric_heat_capacity_J_per_K_mol_atoms": {"50 K": 0.2, "100 K": 2.4, "200 K": 10.2, "298 K": 15.8, "600 K": 22.0, "1000 K": 23.8}, "isochoric_specific_heat_at_298_K_J_per_g_K": 1.31, "mean_on_site_force_constant_N_per_m": {"Ti": 207, "Be": 153}, "rms_displacement_along_one_axis_at_298_K_Å": {"Ti": 0.056, "Be": 0.075}, "rms_displacement_along_one_axis_at_0_K_Å": {"Ti": 0.038, "Be": 0.063}, "rms_displacement_by_axis_at_298_K_Å": {"Ti": {"c": 0.059, "perpendicular to c": 0.054}, "Be": {"c": 0.078, "perpendicular to c": 0.073}}}, "measured": ["Measured: heat capacity 222 J/(mol K) (303.15 K)."], "structure": {"cell": {"a": 7.321, "c": 4.151}, "sites": [["Ti", "2a", 0, 0, 0], ["Be", "8f", 0.25, 0.25, 0.25], ["Be", "8i", 0.3512, 0, 0], ["Be", "8j", 0.2829, 0.5, 0]], "relaxed_in": "r²SCAN", "starting_structure": "a calculated one from the Materials Project"}, "ground_state": {"method": "r²SCAN", "program": "dft", "energy_above_hull_meV_per_atom": 0, "magnetic_order": "none"}, "notes_on_the_results": {"notes": ["The zone's boundary is listed only where a wave doubles the cell. The softest mode there has 75% of its kinetic energy on Be and 25% on Ti, and moves the atoms mostly along c. Be moves furthest.", "The spectrum has no gap wider than 6 cm⁻¹."]}, "run_times": {"this_property": ["r²SCAN single point (13 atoms, 768 k-points): 15 s on 4 vCPUs (Intel Xeon).", "r²SCAN single point, 62 runs: from 14 s (13 atoms, 768 k-points) to 2.9 min (78 atoms, 128 k-points) on 16 vCPUs, summing to 62 min.", "phonopy, phonon spectrum and thermal properties from given force constants (13 atoms): 2 s on 4 vCPUs (AMD EPYC).", "phonopy, phonon density of states from given force constants (13 atoms): 1 s on 4 vCPUs (AMD EPYC).", "phonopy, phonon dispersion from given force constants (13 atoms): 1 s on 4 vCPUs (AMD EPYC).", "Together these used 17 vCPU-hours."]}}